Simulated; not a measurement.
{"formula": "WPd6Zn", "space_group": "P4/mmm", "property": "electric field gradients and quadrupole couplings", "method": {"name": "r²SCAN", "program": "our DFT code", "known_error": "In our tests on 74 crystals, 83 quadrupole couplings of various elements lay typically 10% from the measured ones, and within 25% four times in five, though small ones can be far off."}, "notes": ["The gradients are for atoms at rest. Vzz is the tensor's principal value of largest size. A coupling is the size of eQVzz/h, for the isotope's tabulated quadrupole moment Q (Stone, IAEA, INDC(NDS)-0833, 2021). A site's number counts its element's sites in the structure's order.", "Spin–orbit coupling is left out, which can move the gradients at and beside W. In our tests it moved some heavy elements' by next to nothing, and Bi's in Bi₂Se₃ by over half.", "We haven't compared a gradient at W with measurement, so the known error doesn't cover it."], "caution": "Some of these results are doubtful; see the notes after them.", "values": {"sites": {"W": {"Vzz_1e21_V_per_m2": 5.95, "asymmetry": 0.0}, "Pd1": {"Vzz_1e21_V_per_m2": -7.48, "asymmetry": 0.0, "isotope": "105Pd", "quadrupole_coupling_size_MHz": 119, "highest_NQR_line_MHz": 35.8}, "Pd2": {"Vzz_1e21_V_per_m2": -4.96, "asymmetry": 0.0, "isotope": "105Pd", "quadrupole_coupling_size_MHz": 79.2, "highest_NQR_line_MHz": 23.7}, "Pd3": {"Vzz_1e21_V_per_m2": -8.52, "asymmetry": 0.34, "isotope": "105Pd", "quadrupole_coupling_size_MHz": 136, "highest_NQR_line_MHz": 39.9}, "Zn": {"Vzz_1e21_V_per_m2": 1.07, "asymmetry": 0.0, "Vzz_axis": "along c", "isotope": "67Zn", "quadrupole_coupling_size_MHz": 3.16, "highest_NQR_line_MHz": 0.947}}}, "structure": {"cell": {"a": 3.888, "c": 7.774}, "sites": [["W", "1a", 0, 0, 0], ["Pd", "1c", 0.5, 0.5, 0], ["Pd", "1d", 0.5, 0.5, 0.5], ["Pd", "4i", 0, 0.5, 0.2437], ["Zn", "1b", 0, 0, 0.5]], "relaxed_in": "r²SCAN", "starting_structure": "a calculated one from the Alexandria database"}, "ground_state": {"method": "r²SCAN", "program": "our DFT code", "energy_above_hull_meV_per_atom": 16, "magnetic_order": "none"}, "notes_on_the_results": {"notes": ["The gradient at Pd1, Pd2 and Pd3 is what is left of large parts that cancel. In our repeats of gradients over 0.3 × 10²¹ V/m² that passed our other checks, our DFT code's and VASP's sizes differed by over a quarter at 3 of 36 sites of Pd and 12 of 55 of Pt.", "At W, Pd1, Pd2 and Pd3, a coarser mesh of k-points may change the gradient by up to a quarter, or by 0.04 × 10²¹ V/m² where it is small."]}, "run_times": {"this_property": ["Our DFT code, r²SCAN single point with electric field gradients (8 atoms, 3,388 k-points): 19 s on 16 vCPUs (AMD EPYC).", "Our DFT code, r²SCAN single point with electric field gradients (8 atoms, 1,536 k-points): 33 s on 4 vCPUs (AMD EPYC).", "Together these used 7.3 vCPU-minutes."]}}